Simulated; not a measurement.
{"formula": "Sr3Cu2Sc2O5Se2", "space_group": "I4/mmm", "property": "elastic stiffness", "method": {"name": "r²SCAN, from the stresses under small strains with the atoms relaxed, at 0 K", "program": "dft", "known_error": "In our tests of r²SCAN on semiconductors and insulators without moments, the bulk modulus was typically 6% from the measured one (167 crystals), and the shear modulus 4%, mostly too high (57)."}, "notes": ["The remaining notes are on the crystal's structure and ground state.", "r²SCAN binds monovalent Cu in oxides too weakly against divalent Cu and the metal, by about 0.1 eV for each Cu atom in our test against measurement. So it makes Cu₂O unstable against CuO and Cu, though the real one is stable.", "r²SCAN puts Cu's and Ag's filled d levels too high, so such a compound's gap is typically 0.8 to 1.5 eV too narrow, and can close."], "caution": "Some of these results are doubtful; see the notes after them.", "structure": {"cell": {"a": 4.1, "c": 26.681}, "sites": [["Sr", "2a", 0, 0, 0], ["Sr", "4e", 0, 0, 0.1399], ["Cu", "4d", 0, 0.5, 0.25], ["Sc", "4e", 0, 0, 0.4261], ["O", "2b", 0, 0, 0.5], ["O", "8g", 0, 0.5, 0.0834], ["Se", "4e", 0, 0, 0.3045]], "relaxed_in": "r²SCAN", "starting_structure": "a calculated one from the Open Quantum Materials Database"}, "values": {"bulk_modulus_GPa": null, "shear_modulus_GPa": null, "young_modulus_GPa": null, "poisson_ratio": null, "elastically_stable": null, "elastic_constants_GPa": null, "density_g_per_cm3": 5.31}, "ground_state": {"method": "r²SCAN", "program": "dft", "energy_above_hull_meV_per_atom": 9, "magnetic_order": "none"}, "notes_on_the_results": {"notes": ["Two cells with opposite strains lie on average 0.05 meV per atom lower than they would if their stress were linear in the strain, so the stresses give no reliable elastic constants. That happens where the structure is a shallow saddle at 0 K, so that a small strain of either sign tips its atoms off their places.", "A linear fit to the stresses all the same gives, in GPa, C₁₁ = 181, C₁₂ = 91.4, C₁₃ = 58.0, C₃₃ = 114, C₄₄ = 32.2, C₆₆ = 68.8 (atoms relaxed under strains of about 1%, x along a and y in the plane of a and b). Hill's mean of those gives a bulk modulus of 94.8 GPa and a shear modulus of 42.5 GPa. These numbers may be far off, and don't count as results."]}, "run_times": {"this_property": ["r²SCAN relaxation in a fixed cell for the elastic constants, 4 runs (14 atoms, 100 k-points): from 13 s (4 steps) to 22 s (6 steps) on 16 vCPUs (AMD EPYC), summing to 71 s.", "r²SCAN relaxation in a fixed cell for the elastic constants (14 atoms, 100 k-points, 2 steps): 14 s on 4 vCPUs (AMD EPYC).", "Together these used 20 vCPU-minutes."]}}